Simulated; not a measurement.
{"formula": "La2Sb2O7", "space_group": "P1", "property": "relaxed structure and formation energy", "method": {"name": "r²SCAN", "program": "dft", "known_error": "On oxides and halides in our tests, it missed measured formation enthalpies by 0.07 eV per atom and volumes by 1% on average. Its competing phases and elements may have used any of our builds. Put on one zero, their energies agreed within 0.13 meV per atom in nine of ten, but about one magnetic run in fifty ended in another state."}, "notes": ["A learned potential took the relaxation's first steps, and DFT finished it. No distortion of lower symmetry was looked for, except any that an order of spins or orbitals brings, so the crystal may be unstable against one.", "The values with spin–orbit coupling rest on a further run, with no atom moved. All the others leave it out.", "The hull is built from a list of measured and predicted phases of these elements, in the same method. Most of those were relaxed by a learned potential and then loosely by DFT, which in a few left the potential's cell as it was.", "A label such as La1 counts that element's sites, in the structure's order.", "The formation energy is relative to double hcp La, rhombohedral Sb and O₂ molecules.", "The gap in r²SCAN is typically 20 to 30% too narrow, by our tests."], "values": {"formation_energy_eV_per_atom": -2.542, "energy_above_hull_meV_per_atom": 76, "cohesive_energy_eV_per_atom": 5.53, "band_gap_eV": 2.32, "gap_is_direct": false, "least_direct_gap_eV": 2.96, "density_g_per_cm3": 6.33, "volume_Å3_per_atom": 15.11, "magnetic_order": "none", "formation_energy_with_spin_orbit_eV_per_atom": -2.536, "band_gap_with_spin_orbit_eV": 2.32, "least_direct_gap_with_spin_orbit_eV": 2.96, "dimensions_of_bonding": 3, "is_polar": true, "nearest_neighbours_Å": {"Sb–O": 1.96, "La–O": 2.29}, "neighbours": {"La1": "8 O at 2.29 to 2.80 Å [distorted LaO₈ cube]", "La2": "6 O at 2.30 to 2.64 Å [1 more O at 3.11 Å]", "Sb1": "5 O (3 at 1.96 to 2.06 and 2 at 2.79 to 2.89 Å) [SbO₃ trigonal pyramid; 1 more O at 3.00 Å]", "Sb2": "6 O at 1.97 to 2.03 Å [SbO₆ octahedron, angles 85 to 94°]", "O1": "2 Sb at 1.99 and 2.00 Å (174° apart)", "O2": "3 La (1 at 2.29 and 2 at 2.30 Å) and 1 Sb at 2.79 Å", "O3 and O7": "1 Sb at 1.96 to 1.98 Å and 3 La at 2.38 to 2.74 Å", "O4": "2 Sb at 2.03 Å (131° apart) and 1 La at 2.78 Å", "O5": "3 Sb (1 at 2.03, 1 at 2.06 and 1 at 2.89 Å, the nearest two 125° apart) and 1 La at 2.53 Å", "O6": "1 Sb at 1.97 Å and 3 La (1 at 2.38, 1 at 2.39 and 1 at 2.80 Å)"}, "shortest_distances_of_other_pairs_Å": {"La–Sb": 3.58, "Sb–Sb": 3.63, "La–La": 3.83}, "lowest_mixture_of_other_formulas": [{"formula": "LaSbO4", "space_group": "P2_1/c", "share_of_atoms": 0.436, "formation_energy_eV_per_atom": -2.58, "structure_is_from": "the Materials Project"}, {"formula": "La3Sb5O12", "space_group": "I-43m", "share_of_atoms": 0.364, "formation_energy_eV_per_atom": -2.367, "structure_is_from": "the Materials Project"}, {"formula": "La3SbO7", "space_group": "Cmcm", "share_of_atoms": 0.2, "formation_energy_eV_per_atom": -3.158, "structure_is_from": "the Materials Project"}], "energy_above_that_mixture_meV_per_atom": 76}, "structure": {"cell": {"a": 3.983, "b": 6.717, "c": 6.723, "alpha": 67.55, "beta": 89.4, "gamma": 89.16}, "sites": [["La", "1a", 0, 0, 0], ["La", "1a", 0.4742, 1.0133, 0.4867], ["Sb", "1a", 0.6052, 0.5113, 0.0376], ["Sb", "1a", 0.9685, 0.5197, 0.5273], ["O", "1a", 0.4677, 0.536, 0.5284], ["O", "1a", 0.4955, 0.077, 0.125], ["O", "1a", 0.5267, 0.8167, 0.8637], ["O", "1a", 0.9572, 0.4474, 0.8488], ["O", "1a", 0.9695, 0.5961, 0.2044], ["O", "1a", 0.9776, 0.8335, 0.4511], ["O", "1a", 0.978, 0.2077, 0.5879]], "relaxed_in": "r²SCAN", "before_relaxation": {"source": "a calculated one from the Alexandria database", "space_group": "P1", "cell": {"a": 4.009, "b": 6.737, "c": 6.798, "alpha": 68.06, "beta": 89.57, "gamma": 89.52}, "sites": [["La", "1a", 0, 0, 0], ["La", "1a", 0.4776, 0.9959, 0.4882], ["Sb", "1a", 0.595, 0.5105, 0.0261], ["Sb", "1a", 0.9712, 0.5154, 0.5209], ["O", "1a", 0.4706, 0.5542, 0.527], ["O", "1a", 0.4992, 0.0853, 0.1226], ["O", "1a", 0.5313, 0.8243, 0.8621], ["O", "1a", 0.9632, 0.447, 0.8418], ["O", "1a", 0.9704, 0.589, 0.2], ["O", "1a", 0.98, 0.8344, 0.4388], ["O", "1a", 0.9836, 0.2018, 0.5851]]}}, "notes_on_the_results": {"notes": ["Through its 8 O, La1 shares edges with 6 La and 5 Sb, and a corner with 1 Sb. Through its 6 O, La2 shares edges with 6 La, and corners with 6 Sb. Through its 5 O, Sb1 shares edges with 3 La, and corners with 3 La and 5 Sb (Sb–O–Sb 106 to 131°). Through its 6 O, Sb2 shares edges with 2 La, and corners with 4 La and 5 Sb (Sb–O–Sb 114 to 174°).", "Another structure of this formula, one built by analogy in space group Imma, lies 38 meV per atom above the crystal.", "No moments survive from a start with parallel spins.", "The band gap is indirect, from the zone-boundary point k = (0.5, 0, 0.5) to Γ. The least direct gap lies at Γ. Here k is in the reciprocal axes of the conventional cell."]}, "run_times": {"relaxation_and_ground_state": ["The learned potential PET-MAD, first guess at the structure, which DFT may not use (11 atoms): 16 s on 4 vCPUs (AMD EPYC).", "r²SCAN single point, 2 runs (11 atoms): 9 s (36 k-points) and 18 s (54 k-points, spin-polarised) on 4 vCPUs (AMD EPYC).", "r²SCAN single point (11 atoms, 240 k-points): 13 s on 16 vCPUs (AMD EPYC).", "r²SCAN relaxation (11 atoms, 54 k-points, 10 steps): 14 s on 16 vCPUs (AMD EPYC).", "r²SCAN single point with band energies (11 atoms, 54 k-points, bands at 197 k-points): 10 s on 16 vCPUs (AMD EPYC).", "r²SCAN single point with band energies (11 atoms, 54 k-points, bands at 14 k-points): 16 s on 4 vCPUs (AMD EPYC).", "r²SCAN+SOC single point with band energies (11 atoms, 36 k-points, bands at 14 k-points): 13 s on 16 vCPUs (AMD EPYC).", "Together these used 17 vCPU-minutes."]}}